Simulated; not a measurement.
{"formula": "BaCa(BO3)F", "space_group": "Cm", "property": "band gap", "method": {"name": "HSE06, without phonons or spin–orbit coupling, but for the values that name the coupling", "program": "dft"}, "notes": ["Coordinates of k are in the reciprocal axes of the conventional cell."], "structure": {"cell": {"a": 8.765, "b": 15.895, "c": 4.416, "beta": 90.7}, "sites": [["Ba", "2a", 0, 0, 0], ["Ba", "4b", 0.0787, 0.3493, 0.9376], ["Ca", "2a", 0.3355, 0, 0.4915], ["Ca", "4b", 0.4087, 0.3056, 0.438], ["B", "2a", 0.7094, 0, 0.4642], ["B", "4b", 0.2192, 0.1629, 0.4529], ["O", "2a", 0.5911, 0, 0.6681], ["O", "4b", 0.1203, 0.0951, 0.4675], ["O", "4b", 0.1611, 0.244, 0.4469], ["O", "4b", 0.2696, 0.4252, 0.3634], ["O", "4b", 0.3756, 0.1508, 0.445], ["F", "2a", 0.3102, 0, 0.9904], ["F", "4b", 0.4001, 0.3069, 0.9365]], "relaxed_in": "r²SCAN", "starting_structure": "a calculated one from the Alexandria database"}, "values": {"band_gap_eV": 5.64, "gap_type": "indirect", "valence_top_at": "zone-boundary point k = (0, 0, 0.5)", "conduction_bottom_at": "Γ", "least_direct_gap_eV": 5.7, "least_direct_gap_at": "Γ", "band_gap_with_spin_orbit_eV": 5.64}, "ground_state": {"method": "r²SCAN", "program": "dft", "energy_above_hull_meV_per_atom": 7, "band_gap_eV": 4.53, "magnetic_order": "none"}, "notes_on_the_results": {"notes": ["Spin–orbit coupling doesn't change the gap in r²SCAN on this structure, and so is taken not to change HSE06's."], "on_the_method": {"known_error": "In our tests on crystals other than halides to which it gave 4 to 6 eV, HSE06 missed 14 measured band gaps by 0.4 eV on average, nearly always too narrow, and 28 edges of absorption by as much, either way."}}, "run_times": {"this_property": ["HSE06 single point with band energies (21 atoms, 20 k-points, bands at 3 k-points): 43 s on 16 vCPUs (AMD EPYC).", "r²SCAN+SOC single point with band energies (21 atoms, 32 k-points, with a search for the band edges over many further k-points): 1.8 min on 16 vCPUs (AMD EPYC).", "Together these used 39 vCPU-minutes.", "Of these, the runs added for a study of the band edges with spin–orbit coupling (methods run: r²SCAN+SOC) used 28 vCPU-minutes.", "A calculation may also rest on runs that weren't added for it."]}}